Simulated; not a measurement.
{"formula": "K2PuPd3H12", "space_group": "R-3m", "property": "electric field gradients and quadrupole couplings", "method": {"name": "r²SCAN", "program": "our DFT code", "known_error": "In our tests on 74 crystals, none a known magnet or with a U, 83 quadrupole couplings lay typically 10% from the measured ones, but small ones can be far off, and in four salts with nearly degenerate d orbitals Fe's Mössbauer splittings were mostly 1.6 to 3 times too large."}, "notes": ["The gradients are for atoms at rest. Vzz is the tensor's principal value of largest size. A coupling is the size of eQVzz/h, for the isotope's tabulated quadrupole moment Q (Stone, IAEA, INDC(NDS)-0833, 2021). A site's number counts its element's sites in the structure's order.", "Spin–orbit coupling is left out, which can move the gradients at and beside Pu. In our tests it moved some heavy elements' by next to nothing, and Bi's in Bi₂Se₃ by over half.", "The gradient at Pd is what is left of large parts that cancel. In our repeats of gradients over 0.3 × 10²¹ V/m² that passed our other checks, our DFT code's and VASP's sizes differed by over a quarter at 3 of 36 sites of Pd and 12 of 55 of Pt.", "Our tests had no ²H.", "The remaining notes are on the crystal's structure and ground state.", "A partly filled 5f shell has several states in r²SCAN, and a calculation can end in one that is up to 0.1 eV per atom above the lowest, with another gap and another ranking of the magnetic orders. In our tests, r²SCAN's volumes for metals with moments on plutonium ran from 6% too small to 10% too large.", "The ground state's moments on plutonium are the spins alone, without the orbital moments that spin–orbit coupling brings. The real moments on plutonium, and their order, may be quite different, and in many such metals they vanish.", "DFT can miss strong correlation in the 5f bands of plutonium, so the real states at the Fermi level may be quite different.", "r²SCAN can give a metal moments that are too large, or that the real one lacks, and can choose the wrong order."], "caution": "Some of these results are doubtful; see the notes after them.", "structure": {"cell": {"a": 6.997, "c": 14.681}, "sites": [["K", "6c", 0, 0, 0.39], ["Pu", "3a", 0, 0, 0], ["Pd", "9d", 0.5, 0, 0.5], ["H", "18h", 0.1165, 0.8835, 0.1538], ["H", "18h", 0.1557, 0.8443, 0.721]], "relaxed_in": "r²SCAN", "starting_structure": "a calculated one from the Alexandria database"}, "values": {"sites": {"K": {"Vzz_1e21_V_per_m2": 1.19, "asymmetry": 0.03, "Vzz_axis": "along c", "isotope": "39K", "quadrupole_coupling_size_MHz": 1.74, "highest_NQR_line_MHz": 0.871}, "Pu": {"Vzz_1e21_V_per_m2": null}, "Pd": {"Vzz_1e21_V_per_m2": -7.14, "asymmetry": 0.07, "isotope": "105Pd", "quadrupole_coupling_size_MHz": 114, "highest_NQR_line_MHz": 34.2}, "H1": {"Vzz_1e21_V_per_m2": 0.69, "asymmetry": 0.12, "isotope": "2H", "quadrupole_coupling_size_MHz": 0.048, "highest_NQR_line_MHz": 0.037}, "H2": {"Vzz_1e21_V_per_m2": 0.95, "asymmetry": 0.5, "isotope": "2H", "quadrupole_coupling_size_MHz": 0.066, "highest_NQR_line_MHz": 0.058}}}, "ground_state": {"method": "r²SCAN", "program": "our DFT code", "energy_above_hull_meV_per_atom": 45, "magnetic_order": "ferromagnetic", "kind_of_order_is_decided_in_this_method": false}, "notes_on_the_results": {"notes": ["In 10²¹ V/m², Vzz comes out as −13.5 (asymmetry 0.30) at Pu. That isn't given as a value, since the f shell may be partly filled, and this calculation can't be relied on for which of its orbitals are filled.", "At Pd, H1 and H2, a coarser mesh of k-points may change the gradient by up to a quarter, or by 0.04 × 10²¹ V/m² where it is small.", "The gradients are those of the magnetic state, whose order, uneven filling of the orbitals or slight distortion can give a site a gradient or an asymmetry that the structure's symmetry forbids. Where it makes a site's atoms differ, the largest is given. Vzz runs from +0.63 to +0.69 at H1. An NQR line leaves out the hyperfine field of that order, which would split it.", "The remaining notes are on the crystal's structure and ground state.", "The magnetic order is undecided, since an order that lay near or below parallel spins in rougher runs has no final run on this structure.", "A distortion to a lower symmetry strains the crystal by up to 0.6% and shifts atoms by up to 0.04 Å, which is averaged out in the structure that is given."]}, "run_times": {"this_property": ["Our DFT code, r²SCAN single point with electric field gradients, 2 runs (36 atoms, spin-polarised): 2.7 min (147 k-points) and 3.7 min (256 k-points) on 16 vCPUs (Intel Xeon)."]}}